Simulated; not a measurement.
{"formula": "HfNb2Be9", "space_group": "R-3m", "property": "Bader charges", "method": {"name": "r²SCAN, with Bader's analysis of the density", "program": "our DFT code", "known_error": "In our tests on over 100 crystals, our DFT code's and VASP's mean charges of an element differed by 0.01 e in the median, and by about 0.3 e at most, in perchlorates, where our DFT code's match a calculation with all the electrons."}, "notes": ["Sites are numbered by element in the order of the structure's list, and are given only where an element's atoms differ by 0.05 e or more.", "A Bader charge is not an oxidation state: in a salt it's usually smaller, and in an alloy it also counts how the atoms share the space.", "Our own script averages the atoms' charges, and gives any maximum of the density on a bond between two like atoms of a non-metal or metalloid to those atoms.", "Electrons between the atoms, as in an electride, count as an atom's unless the density has a maximum there.", "The values leave out spin–orbit coupling."], "structure": {"cell": {"a": 4.595, "c": 21.372}, "sites": [["Hf", "3a", 0, 0, 0], ["Nb", "6c", 0, 0, 0.1424], ["Be", "3b", 0, 0, 0.5], ["Be", "6c", 0, 0, 0.335], ["Be", "18h", 0.1636, 0.8364, 0.2509]], "relaxed_in": "r²SCAN", "starting_structure": "a calculated one from the Open Quantum Materials Database"}, "values": {"mean_charges_e": {"Hf": 1.28, "Nb": 0.33, "Be": -0.22}, "charges_of_unlike_sites_e": {"Be1": 0.26, "Be2": -1.47, "Be3": 0.12}, "mean_basin_volumes_Å3": {"Hf": 14.7, "Nb": 16.3, "Be": 9.2}}, "ground_state": {"method": "r²SCAN", "program": "our DFT code", "energy_above_hull_meV_per_atom": 0, "magnetic_order": "none"}, "run_times": {"this_property": ["Our DFT code, r²SCAN single point with Bader charges (12 atoms, 864 k-points): 42 s on 4 vCPUs (Intel Xeon)."]}}